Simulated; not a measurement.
{"formula": "Cu5Sn", "space_group": "C2/m", "property": "optical response and colour of a metal", "method": {"name": "r²SCAN", "program": "dft", "known_error": "In our tests on 21 metals, its reflectance near 633 nm missed the measured one by 4 percentage points in the median, but by 19 to 28 in copper, TiN and AuAl₂, and in an earlier test by 38 in VN."}, "notes": ["The spectrum is that of independent particles, without local fields or spin–orbit coupling. The free electrons' damping isn't calculated, but taken as 0.1 eV. The transitions between bands are smeared by 0.1 eV, and their lifetimes, which would smooth peaks and dips, are left out.", "A reflectance is a flat surface's at normal incidence, and the colour is that of its mirror reflection in daylight. They and ε are means over polarisations. The film is free-standing and has that mean ε, and the sunlight is AM1.5G. The sphere is far smaller than the wavelength, and a value for a range is a mean over photon energy.", "r²SCAN puts the filled d bands of Cu too high, so any transitions from them begin too low, in a true metal by some tenths of an eV.", "The lowest plasmon is taken as the first energy at which ε₁ rises through zero with an ε₂ under 2, or under 5 if that zero is sharp. The strongest peak of energy loss can lie far higher. Over 8 eV ε₁ often grazes zero, so the plasmon can be many eV wide, and another zero could have counted. Its energy hasn't been tested against measurement.", "The remaining notes are on the crystal's structure and ground state.", "r²SCAN puts grey tin, the reference for Sn, about 0.1 eV per atom too far below white tin, the metal (against the real difference in Mehl et al., arXiv:2010.07168). So a metal's formation energy can be about 0.1 eV too high for each Sn atom, as our fit to measured intermetallics also finds, with a wide scatter. That changes its energy above the hull only where elemental Sn is a competing phase."], "values": {"unscreened_plasma_energy_of_free_electrons_eV": 8.11, "least_unscreened_plasma_energy_over_polarisations_eV": 7.77, "polarisation_of_plasmon_and_onset": "none, as they are those of the mean ε", "lowest_plasmon_eV": 15.11, "interband_onset_eV": null, "reflectance_percent": {"450 nm": 59, "550 nm": 59, "633 nm": 64, "650 nm": 67}, "permittivity_at_633_nm": {"ε1": -8.4, "ε2": 10}, "interband_ε2": {"0.5 eV": 49, "0.75 eV": 33, "1 eV": 19, "1.25 eV": 11, "1.5 eV": 6.8, "2 eV": 10, "3 eV": 9.6, "5 eV": 7.0}, "plasmonic_quality_−ε1/ε2_at_633_nm": 0.81, "colour_CIELAB": {"L*": 82, "a*": 2, "b*": 1, "C*": 2}, "sunlight_absorbed_by_an_opaque_piece_percent": 24, "daylight_through_a_10_nm_film_percent": 32, "width_of_hyperbolic_range_eV": 0.0, "absorption_of_a_small_sphere_in_water_um2_per_um3": {"400 to 700 nm": 21, "700 to 1350 nm": 2.3}, "mean_interband_ε2_from_800_to_2500_nm": 22}, "structure": {"cell": {"a": 8.306, "b": 3.738, "c": 5.345, "beta": 108.03}, "sites": [["Cu", "2a", 0, 0, 0], ["Cu", "4i", 0.3285, 0, 0.1515], ["Cu", "4i", 0.3341, 0, 0.6857], ["Sn", "2c", 0, 0, 0.5]], "relaxed_in": "r²SCAN", "starting_structure": "a calculated one from the Alexandria database"}, "ground_state": {"method": "r²SCAN", "program": "dft", "energy_above_hull_meV_per_atom": 48, "magnetic_order": "none"}, "notes_on_the_results": {"notes": ["The free electrons' plasma energy is 8.11 eV (8.3 perpendicular to the ab plane, 8.3 along b and 7.8 along a). With the transitions between bands, the lowest plasmon lies at 15.11 eV, where the mean ε₁ rises through zero and ε₂, with the free electrons' part, is 1.1.", "Up to 8 eV, the mean ε₂ of the transitions between bands has a local peak of 12 at 2.4 eV. It is already over 1 at 0.3 eV, the lowest energy that is looked at, so no onset is given. A clear window, in which it stays under 1 just above the plasmon, is looked for only where the plasmon lies under 5 eV.", "The absorption of a small sphere of it in water has no strong, clear peak between 0.5 and 5 eV, but rises to 66 μm² per μm³ by 5 eV. The sphere's plasmon needs ε₁ near −3.5 and a small ε₂.", "From 4.41 eV to 4.73 eV, ε₁ is negative for one polarisation and positive for another. But to count as hyperbolic it has to be larger in size than ε₂ in both, and no such range is 0.05 eV wide. Within that stretch it comes nearest at 4.56 eV, where ε is −1.2 + 5.5i at 23° from a and 0.52 + 7.0i along b.", "The remaining notes are on the crystal's structure and ground state.", "Another structure of this formula, one from our own calculations in space group P-62m, lies 6 meV per atom below the crystal."]}, "run_times": {"this_property": ["r²SCAN single point with independent-particle optics (6 atoms, 864 k-points, 82 bands, k·p interpolation between the k-points): 1.9 min on 4 vCPUs (AMD EPYC)."]}}